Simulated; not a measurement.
{"compound": "Zn(C8H14NO2)2", "formula": "C16H28N2O4Zn", "g_per_mol": 377.8, "ligands_with_charges_guessed_from_their_bond_lengths": {"C8H14NO2": "CCCN=C(C)C=C([O-])OC, bound by 1 N and 1 O"}, "crystal": "The start is a measured structure (at 103 K, Onakoya et al., 2011, doi:10.1107/S160053681104520X; COD 2232578). As it's used here, it's in P-1 and is made of molecules, with 2 C16H28N2O4Zn in a primitive cell.", "method": "Plane-wave PAW DFT in VASP 6.6.1, at 520 eV, without spin–orbit coupling. rev-vdW-DF2 relaxed the crystal, with its cell and in its starting symmetry unless a mode at Γ proved clearly unstable, and the free molecule. r²SCAN-D4, r²SCAN+rVV10 and, in all but the dearest crystals, PBE0-D4 are single points on those structures. The compound is taken to stay this crystal and to evaporate whole: melting, other crystal forms, the loss of a ligand and decomposition weren't calculated, so a value doesn't show that it can be sublimed. Each molecule is in a cube that keeps it over 9 Å from its images, with a dipole correction. The crystal's k-mesh is 2×2×2 for its energies, in a primitive cell of 7.8×9.4×12.6 Å, and repeats over at least 10.5 Å for its relaxation. PBE0's exact exchange is cut off at 7 Å in both phases. No larger or smaller molecule was tried in the vapour. Every method shares rev-vdW-DF2's harmonic vibrations. The crystal has no thermal expansion or disorder, which overstates the entropy of sublimation and the pressure. The gas is ideal, with one conformer and any mirror image. Above its melting point the real pressure is the liquid's, which is lower. The vibrations come from finite differences, of 0.015 Å in the gas and 0.015 Å in the crystal, in a cell of 204 atoms at one k-point, with Phonopy and no dipole–dipole correction. Imaginary modes count as real, and none as under 8 cm⁻¹. By our own approximation, each group that can turn has a weak further spring, so that its entropy tends to a free rotor's and doesn't grow without limit.", "known_errors": ["In a check against measurements, rev-vdW-DF2 met our marks for enthalpies and temperatures, but missed our mark for changes between like compounds. They're mostly halides, carbonyls, cyclopentadienyls and β-diketonates, with no amide or alkoxide. Some vibrations, single points and gases' shapes were redone after its first scores.", "On 69 measured crystals the enthalpy's mean error was 13% in rev-vdW-DF2, 13% in r²SCAN-D4, 19% in r²SCAN+rVV10 and 11% in PBE0-D4, with biases of +8%, +3%, +17% and +3%. Part of that is the measurements', as two of one compound differ by 13% on average, in the 39 that have several. In rev-vdW-DF2 the change between 92 like pairs was off by 14 kJ/mol (81% of its mean size), with the right sign in 40 of the 53 changes of 10 kJ/mol or more.", "On 29, the kelvins at which a measured pressure is reached were off by 8%, 12%, 8% and 12%, in that order of methods, and the pressures by a mean 1.0, 1.6, 1.0 and 1.7 powers of ten. For the 16 metal-organics, hypothetical packings included, log10 of the calculated pressure over the measured one averaged +1.2, +1.9, +0.1 and +2.4, and 9 M(acac)3's entropies of sublimation were 12 to 20% too high, which r²SCAN+rVV10's high enthalpies offset.", "Hypothetical packings were off by 24% in 25 enthalpies and 15% in 6 temperatures, in rev-vdW-DF2. The worst temperature, ZrBr4's, was off by -44%.", "A second DFT program, our DFT code, repeated 44 early crystals' static energies on the same structures. It differed by a mean 1.5% in r²SCAN+rVV10, but was always lower in rev-vdW-DF2: by 4 to 7% for compounds with carbon, and by up to 18% for halides.", "In small crystals, 680 eV (six tested) or finer grids (five) moved the static energies by 0.6% at most. Another 3 Å on the least vacuum and the mesh's least repeat (eleven) moved them by up to 0.3%, or 2% in SbI3. A larger cell for the vibrations moved six crystals' entropies by up to 1.6%, and their lowest optical modes by up to 7%, but in 39 whose first cell had forces of over 0.04 eV/Å it moved the entropy by up to 6%, and in 17 of those a low mode by 10 to 58%. ", "For a random 30 early molecules of over 35 atoms, a longer search of the gas's shapes, from another seed, gained at most 0.6 kJ/mol (0.3% of the static energy). "], "spin": {"net_unpaired_electrons": "0", "about": "No other spin of the crystal's own molecule was calculated."}, "sublimation": [{"change": "Zn(C8H14NO2)2, crystal → Zn(C8H14NO2)2, gas", "static_energy_kJ_per_mol": {"rev-vdW-DF2": 147.3, "r²SCAN-D4": 134.9, "r²SCAN+rVV10": 155.3, "PBE0-D4": 124.6, "range": "30.7 kJ/mol, 22% of their mean size"}, "enthalpy_at_298_K_kJ_per_mol": {"rev-vdW-DF2": 143.5, "r²SCAN-D4": 131.2, "r²SCAN+rVV10": 151.6, "PBE0-D4": 120.9, "range": "30.7 kJ/mol, 22% of their mean size"}, "entropy_at_298_K_and_1_bar_J_per_mol_K": 272, "zero_point_change_kJ_per_mol": -3.3}], "vapour_pressure_over_the_crystal": {"°C": [25, 125, 175, 225], "log10_Pa": {"r²SCAN-D4": [-3.8, 2.0, 3.9, 5.4], "r²SCAN+rVV10": [-7.3, -0.7, 1.5, 3.2], "PBE0-D4": [-2.0, 3.3, 5.1, 6.5]}, "K_at_which_it_is_133_Pa_(1_Torr)": {"rev-vdW-DF2": 440, "r²SCAN-D4": 402, "r²SCAN+rVV10": 465, "PBE0-D4": 370, "range": "95 K, 23% of their mean size"}}, "parts_of_the_first_static_energy_kJ_per_mol": {"parting_the_rigid_molecules_in_rev-vdW-DF2": 159.0, "their_relaxing_in_the_gas_in_rev-vdW-DF2": -11.7, "the_D4_term_of_r²SCAN-D4": 85.4, "the_D4_term_of_PBE0-D4": 141.5}, "in_rev-vdW-DF2": {"mean_bonds_Å": {"measured": {"Zn–O": 1.987, "Zn–N": 1.978}, "relaxed_crystal": {"Zn–O": 2.015, "Zn–N": 1.976}, "gas": {"Zn–O": 1.987, "Zn–N": 1.964}}, "crystal": {"density_g_per_cm3": 1.437, "short_contacts_between_molecules_Å": {"C···H": 2.65, "H···H": 2.15, "O···H": 2.52, "Zn···C": 4.13}, "lowest_optical_modes_at_Γ_cm-1": "35 37 48 54 57 59 61 67 69 75 79 80", "space_group": "P-1", "hall_symbol": "-P 1", "cell_Å_and_degrees": [7.751, 9.377, 12.634, 77.947, 76.995, 83.93], "fractional_sites": "Zn 0.5463 0.9202 0.7490; O 0.1506 0.6345 0.9060; O 0.4744 0.3311 0.5598; O 0.3214 0.8107 0.7918; O 0.4691 0.1285 0.6951; N 0.6103 0.8718 0.8958; N 0.7047 0.8837 0.6099; C 0.2950 0.7176 0.8824; C 0.5343 0.1903 0.5958; C 0.3955 0.6851 0.9648; C 0.6611 0.1341 0.5147; C 0.5414 0.7589 0.9711; C 0.7375 0.9898 0.5212; C 0.0558 0.6430 0.8191; C 0.3421 0.3986 0.6366; C 0.6219 0.7024 0.0712; C 0.8636 0.9596 0.4172; C 0.9739 0.1370 0.8538; C 0.7824 0.4672 0.6719; C 0.7528 0.9433 0.9200; C 0.7914 0.7383 0.6029; C 0.8151 0.0741 0.8307; C 0.6926 0.6169 0.6868; H 0.3522 0.5947 0.0323; H 0.6937 0.2077 0.4349; H 0.1454 0.6151 0.7443; H 0.9926 0.7529 0.7977; H 0.9545 0.5626 0.8526; H 0.3155 0.5088 0.5908; H 0.3918 0.4043 0.7104; H 0.2210 0.3377 0.6626; H 0.7646 0.6716 0.0466; H 0.5564 0.6050 0.1215; H 0.6104 0.7856 0.1231; H 0.9891 0.9032 0.4347; H 0.8041 0.8900 0.3764; H 0.8919 0.0618 0.3575; H 0.9411 0.1673 0.9361; H 0.0135 0.2363 0.7926; H 0.0898 0.0576 0.8507; H 0.7152 0.3783 0.7336; H 0.9218 0.4598 0.6804; H 0.7820 0.4459 0.5893; H 0.8679 0.8648 0.9304; H 0.7064 0.9805 0.9999; H 0.9300 0.7346 0.6145; H 0.8013 0.7142 0.5198; H 0.7043 0.1578 0.8268; H 0.8507 0.0413 0.7491; H 0.5548 0.6241 0.6752; H 0.6852 0.6330 0.7721"}, "gas": {"Zn(C8H14NO2)2": {"search": "The learned potential OrbMol-v2 relaxed 80 shaken starts, with any groups turned, and no other isomer tried. DFT relaxed the shape that it has in the crystal's start, and the potential's lowest. The second ended lower, by 3.2 kJ/mol.", "ligand_atoms_at_bonding_distance": "Zn has 2 N and 2 O", "dipole_D": 1.68, "symmetry_within_0.3_Å": {"symmetry_number": 1, "is_chiral": true}, "lowest_modes_cm-1": "18 25 32 36 46 63 73 101 102 112 116 117", "structure_Å": "Zn 0.103 -0.097 0.177; O 2.965 0.551 -2.712; O 0.101 -3.282 2.780; O 1.494 -0.315 -1.233; O 0.530 -1.401 1.608; N 0.549 1.741 0.700; N -1.674 -0.778 -0.318; C 2.119 0.713 -1.651; C -0.271 -2.366 1.838; C 2.074 2.030 -1.160; C -1.524 -2.623 1.257; C 1.380 2.490 -0.020; C -2.187 -1.856 0.276; C 3.061 -0.783 -3.246; C 1.378 -3.060 3.405; C 1.650 3.930 0.369; C -3.580 -2.329 -0.087; C -2.078 3.320 0.745; C -1.073 -0.395 -3.329; C -0.088 2.232 1.921; C -2.478 0.020 -1.248; C -1.615 2.303 1.786; C -1.628 0.644 -2.356; H 2.705 2.743 -1.688; H -2.037 -3.505 1.636; H 2.085 -1.128 -3.616; H 3.422 -1.485 -2.481; H 3.779 -0.710 -4.069; H 1.503 -3.895 4.103; H 1.389 -2.103 3.946; H 2.185 -3.056 2.659; H 2.285 4.414 -0.383; H 2.170 3.988 1.338; H 0.718 4.508 0.460; H -4.329 -1.545 0.104; H -3.647 -2.590 -1.156; H -3.850 -3.214 0.499; H -3.173 3.311 0.633; H -1.637 3.107 -0.242; H -1.783 4.343 1.031; H -0.433 0.074 -4.092; H -1.892 -0.918 -3.851; H -0.470 -1.147 -2.798; H 0.298 3.220 2.219; H 0.163 1.532 2.740; H -2.994 0.826 -0.687; H -3.266 -0.587 -1.722; H -2.036 2.553 2.776; H -1.996 1.298 1.531; H -0.803 1.231 -1.911; H -2.258 1.372 -2.898"}}}, "run_times": ["r²SCAN single point on a molecule, to choose its spin, in VASP (51 atoms): 188 s on 16 vCPUs (AMD EPYC).", "rev-vdW-DF2 relaxation of a crystal and its cell in VASP (102 atoms): 1,051 s on 16 vCPUs (AMD EPYC).", "rev-vdW-DF2 force constants of a crystal by finite differences in VASP, 6 runs (204 atoms): 2,144 to 3,158 s each on 32 vCPUs (AMD EPYC).", "phonons and free energies from the force constants, in Phonopy (102 atoms): 3 s on 4 vCPUs (Intel Xeon).", "single points on a crystal, up to r²SCAN+rVV10, in VASP (102 atoms): 1,514 s on 16 vCPUs (Intel Xeon).", "single points on a crystal, up to PBE0, in VASP (102 atoms): 4,101 s on 32 vCPUs (AMD EPYC).", "rev-vdW-DF2 single point on a molecule in its crystal's shape, in VASP (51 atoms): 193 s on 16 vCPUs (AMD EPYC).", "a search of a molecule's shapes, with the learned potential OrbMol-v2 (51 atoms): 355 s on 8 vCPUs (AMD EPYC).", "rev-vdW-DF2 relaxation of a molecule in VASP, 2 runs (51 atoms): 773 to 1,805 s each on 16 vCPUs (AMD EPYC, Intel Xeon).", "rev-vdW-DF2 force constants of a molecule by finite differences in VASP, 9 runs (51 atoms): 1,936 to 4,766 s each on 16 vCPUs (AMD EPYC, Intel Xeon).", "single points on a molecule, up to r²SCAN+rVV10, in VASP (51 atoms): 763 s on 16 vCPUs (AMD EPYC).", "single points on a molecule, up to PBE0, in VASP (51 atoms): 572 s on 16 vCPUs (Intel Xeon)."]}